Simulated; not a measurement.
{"formula": "SrCaCrF7", "space_group": "Pnma", "property": "refractive index and optical absorption", "method": {"name": "r²SCAN+U by independent particles, moved to HSE06's gap, without excitons, local fields, phonons or spin–orbit coupling", "program": "dft", "known_error": "We have no test on magnets, and in our tests on 54 other crystals with direct gaps over 1.2 eV, it missed the refractive index measured below the gap by 3% on average."}, "notes": ["In a magnet one shift for all transitions is crude, and those within an ion's own shell, which colour many such crystals, are missing.", "The onsets share the error of HSE06's gap. In our tests on 44 magnetic insulators of 3d metals, HSE06 missed the measured gap, mostly an edge of absorption, by 0.7 eV on average, and was usually too wide.", "Coordinates of k are in the reciprocal axes of the conventional cell.", "The remaining notes are on the crystal's structure and ground state.", "In our tests on five chlorides and bromides, the gap in r²SCAN with a U was up to 1.5 eV too narrow. We have tested no fluoride, whose gap may be several eV too narrow.", "r²SCAN+U can choose the wrong magnetic order, or give one to a crystal that really has none."], "caution": "The crystal's structure or ground state is in some doubt; see the notes after the results.", "values": {"refractive_index_at_long_wavelengths": 1.47, "electronic_permittivity": 2.17, "refractive_index_at_589_nm": 1.48, "refractive_index_at_589_nm_by_polarisation": {"along a": 1.48, "along b": 1.47, "along c": 1.49}, "birefringence_at_long_wavelengths": 0.022, "birefringence_at_589_nm": 0.023, "abbe_number": 84, "onset_of_direct_absorption_at_1_per_μm_eV": 6.33, "onset_above_band_gap_eV": 0.39, "onset_of_direct_absorption_at_10_per_μm_eV": 8.7, "direct_absorption_at_589_nm_per_μm": 0, "efficiency_of_an_ideal_solar_cell_0.5_μm_thick_by_direct_absorption_percent": 0.0}, "structure": {"cell": {"a": 7.936, "b": 7.298, "c": 9.847}, "sites": [["Sr", "4c", 0.1967, 0.25, 0.1087], ["Ca", "4c", 0.3791, 0.25, 0.7562], ["Cr", "4c", 0.1833, 0.25, 0.4445], ["F", "4c", 0.1237, 0.25, 0.8606], ["F", "4c", 0.3927, 0.25, 0.3554], ["F", "4c", 0.4625, 0.25, 0.9769], ["F", "8d", 0.1152, 0.065, 0.3172], ["F", "8d", 0.2396, 0.5769, 0.0775]], "relaxed_in": "r²SCAN+U (U = 1 eV on Cr)", "starting_structure": "a calculated one from the Materials Project"}, "ground_state": {"method": "r²SCAN+U", "program": "dft", "energy_above_hull_meV_per_atom": 1, "magnetic_order": "ferromagnetic", "kind_of_order_is_decided_in_this_method": false}, "notes_on_the_results": {"notes": ["Every transition is moved up by 1.79 eV, which makes the least direct gap 5.94 eV, as in HSE06. That is also its band gap.", "The transition across r²SCAN+U's least direct gap, at a point near k = (0.04, 0.37, 0.17), is forbidden or nearly so: its Kane energy 2|p|²/m is under 0.01 eV. The first transition at that point whose mean Kane energy is 1 eV or more lies 3.00 eV higher.", "Direct absorption that is under 1 per μm, but can still matter in a thick piece, begins at the least direct gap of 5.94 eV.", "Some polarisation reaches 1 per μm at 6.04 eV, and each has done so by 6.31 eV. But they don't all reach it at once until 8.21 eV. By axis, it is first reached at 6.31 eV along a, 6.12 eV along b and 6.04 eV along c.", "Up to 13 eV, the mean ε₂, smoothed by 0.1 eV, has peaks of 1.3 at 9.2 eV, 2.7 at 10.2 eV and 1.5 at 11.5 eV.", "The remaining notes are on the crystal's structure and ground state.", "The magnetic order is undecided, since the lowest states are too close to rank with confidence."]}, "run_times": {"this_property": ["HSE06 single point with band energies (40 atoms, 12 k-points, bands at 8 k-points, spin-polarised): 56 s on 32 vCPUs (AMD EPYC).", "r²SCAN+U single point with independent-particle optics (40 atoms, 72 k-points, 36-point k-mesh for the optics, 353 bands, k·p interpolation between the k-points, spin-polarised): 2.3 min on 16 vCPUs (AMD EPYC).", "r²SCAN+U single point with independent-particle optics (40 atoms, 72 k-points, 1 k-point for the optics, 129 empty bands, spin-polarised): 75 s on 16 vCPUs (AMD EPYC).", "Together these used 86 vCPU-minutes."]}}